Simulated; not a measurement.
{"material": "Sc(0001) on Ta₂C(01−12) (anti-CdI₂ structure)", "family": "metal films on conducting carbides and nitrides", "design": {"metal": "Sc(0001)", "substrate": "Ta2C(01-12)"}, "interface": "Sc(0001) on Ta₂C(01−12) (anti-CdI₂ structure)", "metal_structure": "hcp", "model": "A clean film on a clean face, at 0 K. It is strained to a common cell with at least six of its atoms to a layer, and never to a smaller one or a multiple of that, even where the two lattices match, so it usually meets the face at many different sites. The work of adhesion is the work to part them, or twice the metal's surface energy if that is less. The contact angle follows from it by the Young–Dupré equation.", "method": "r²SCAN+rVV10 with PAW at 450 eV, in the DFT code. The learned potential PET-MAD searched for the face's reconstruction and the film's placing, and DFT relaxed the lowest that it found, with the ceramic's lower half held and the film's outer layers rigid. There is no dipole correction. Each material's crystal and surface energy, and an insulator's band edges, were calculated once beforehand, and aren't among this design's timed runs.", "check_against_measurements": {"summary": "The work of adhesion was compared with published wetting, mostly read at second hand (Samsonov 1980, Xiao 1996, Nicholas 1998, Frage 2002, and others). Nearly all is of liquid drops, whose works were divided by 0.78, the median ratio of the liquids' measured tensions to the calculated surface energies. Only six pairs on these crystals were scored, too few for a verdict. Changes between Ag, Cu, Co and Ni on TiN were 0.89 J/m² off, against 1.68 for predicting none. The one change of substrate was 2.7 J/m² off, against a single doubtful angle for Co on ZrN, so the least change is supported only for a change of metal. On TiN and TiC, Ag, Cu, Co and Sn came out 0.5 to 1.2 J/m² too high. Pairs that reacted in the laboratory or were disputed were left out, though some are allowed here, such as Co on TiC. The angle was not scored, and the height is unchecked. Those six are all on the rock salt structure. Two that were found later, Cu on Mo₂C and Ag on Ti₂SnC, were missed by 0.1 and 0.2 J/m². The second was calculated to wet fully, so its value is just twice silver's surface energy. The other structures are unchecked, as are films of Sb, Bi and compounds.", "properties": {"work of adhesion": {"bar": "missed, with an error in a change of 1.30 J/m² where at most 0.45 was allowed, on 4 independent changes where 8 were needed", "least_change_taken_as_resolved": "1.5 J/m²"}}}, "caution": "Some of these results are doubtful; see the notes after them.", "work_of_adhesion_J_per_m2": 3.0, "work_to_part_J_per_m2": 3.68, "work_to_part_before_sides_relax_J_per_m2": 4.74, "work_to_part_by_PET_MAD_J_per_m2": 3.39, "given_back_as_sides_relax_J_per_m2": {"film": 0.95, "ceramic": 0.11}, "contact_angle_degrees": 0, "metal_surface_energy_J_per_m2": 1.5, "ceramic_surface_energy_mean_of_both_faces_J_per_m2": 3.46, "first_layer_above_highest_ceramic_atom_angstrom": 1.77, "first_layer_to_nearest_ceramic_atom": {"Sc–Ta": {"least_angstrom": 2.96, "mean_angstrom": 3.02, "film_atoms": 12, "film_atoms_near_the_least": 12, "near_means_within_angstrom": 0.35}, "Sc–C": {"least_angstrom": 2.27, "mean_angstrom": 3.13, "film_atoms": 12, "film_atoms_near_the_least": 5, "near_means_within_angstrom": 0.35}}, "in_the_top_angstrom_of_a_cell_of_the_bare_face": "2 Ta and 1 C", "area_angstrom2": 113.2, "film_principal_strains": [0.034, -0.0438], "angle_as_laid_between_film_shortest_in_plane_bond_and_face_shortest_repeat_degrees": 10.3, "k_mesh": [3, 2, 1], "crystals": ["Ta₂C is indexed in P-3m1, with a = 3.103 Å, c = 4.933 Å, as DFT relaxed it. It started from the Crystallography Open Database's entry 8101059, which PET-MAD relaxed first."], "structure_relaxed_by_PET_MAD": {"cell_angstrom": [[-6.206, 7.295, 0.0], [-9.308, -7.295, 0.0], [0.0, 0.0, 28.658]], "elements": ["Ta", "Ta", "Ta", "Ta", "Ta", "C", "C", "C", "C", "C", "Ta", "Ta", "Ta", "Ta", "Ta", "Ta", "Ta", "Ta", "Ta", "Ta", "C", "C", "C", "C", "C", "Ta", "Ta", "Ta", "Ta", "Ta", "Ta", "Ta", "Ta", "Ta", "Ta", "C", "C", "C", "C", "C", "Ta", "Ta", "Ta", "Ta", "Ta", "Ta", "Ta", "Ta", "Ta", "Ta", "C", "C", "C", "C", "C", "Ta", "Ta", "Ta", "Ta", "Ta", "Ta", "Ta", "Ta", "Ta", "Ta", "C", "C", "C", "C", "C", "Ta", "Ta", "Ta", "Ta", "Ta", "Sc", "Sc", "Sc", "Sc", "Sc", "Sc", "Sc", "Sc", "Sc", "Sc", "Sc", "Sc", "Sc", "Sc", "Sc", "Sc", "Sc", "Sc", "Sc", "Sc", "Sc", "Sc", "Sc", "Sc", "Sc", "Sc", "Sc", "Sc", "Sc", "Sc", "Sc", "Sc", "Sc", "Sc", "Sc", "Sc", "Sc", "Sc", "Sc", "Sc", "Sc", "Sc", "Sc", "Sc", "Sc", "Sc", "Sc", "Sc"], "positions_angstrom": [[-4.653, -1.872, 5.5], [-7.756, 5.422, 5.5], [-4.653, 5.422, 5.5], [-10.859, -1.872, 5.5], [-7.756, -1.872, 5.5], [-6.204, -3.366, 5.597], [-9.307, 3.929, 5.597], [-6.204, 3.929, 5.597], [-12.41, -3.366, 5.597], [-9.307, -3.366, 5.597], [-10.858, 2.494, 6.101], [-7.756, 2.494, 6.101], [-4.653, 2.494, 6.101], [-10.858, -4.801, 6.101], [-7.756, -4.801, 6.101], [-12.411, 0.162, 7.158], [-9.308, 0.162, 7.158], [-6.205, 0.162, 7.158], [-3.102, 0.162, 7.158], [-9.308, -7.133, 7.158], [-4.653, -1.349, 7.527], [-7.756, 5.945, 7.527], [-13.962, -1.349, 7.527], [-10.859, -1.349, 7.527], [-7.756, -1.349, 7.527], [-6.205, -2.846, 7.847], [-9.308, 4.449, 7.847], [-6.205, 4.449, 7.847], [-12.41, -2.846, 7.847], [-9.308, -2.846, 7.847], [-10.86, 2.131, 8.99], [-7.757, 2.131, 8.99], [-4.654, 2.131, 8.99], [-10.86, -5.164, 8.99], [-7.757, -5.164, 8.99], [-12.411, 0.624, 9.308], [-9.308, 0.624, 9.308], [-6.206, 0.624, 9.308], [-3.103, 0.624, 9.308], [-9.308, -6.671, 9.308], [-4.65, -0.879, 9.636], [-1.555, -0.874, 9.644], [-13.968, -0.871, 9.645], [-10.86, -0.874, 9.648], [-7.754, -0.879, 9.642], [-6.208, -3.203, 10.788], [-9.293, 4.082, 10.797], [-6.191, 4.097, 10.812], [-12.422, -3.183, 10.82], [-9.328, -3.186, 10.812], [-10.852, 2.594, 11.124], [-7.737, 2.592, 11.143], [-4.65, 2.612, 11.169], [-10.879, -4.672, 11.162], [-7.77, -4.682, 11.127], [-12.419, 1.103, 11.46], [-9.289, 1.079, 11.476], [-6.189, 1.076, 11.468], [-3.114, 1.095, 11.486], [-9.336, -6.185, 11.471], [-4.638, -1.274, 12.621], [-7.754, 6.071, 12.618], [-13.965, -1.154, 12.622], [-10.838, -1.155, 12.656], [-7.744, -1.243, 12.645], [-6.199, -2.719, 12.95], [-9.283, 4.575, 12.962], [-6.189, 4.651, 12.972], [-12.417, -2.606, 12.971], [-9.328, -2.662, 12.98], [-10.84, 3.09, 13.19], [-7.71, 3.116, 13.23], [-4.653, 3.171, 13.29], [-10.913, -4.121, 13.274], [-7.781, -4.161, 13.197], [-21.761, -2.592, 15.241], [-24.901, -2.47, 15.28], [-15.5, 0.967, 14.656], [-18.549, 0.513, 14.632], [-21.59, 0.44, 14.569], [-27.83, -1.724, 15.152], [-18.802, 2.929, 15.942], [-22.104, 2.698, 15.914], [-24.707, 0.887, 14.814], [-21.71, -6.177, 14.771], [-21.624, 5.378, 15.185], [-18.599, -2.488, 15.226], [-20.455, -1.627, 17.982], [-23.807, -2.194, 18.118], [-25.237, -5.13, 17.685], [-19.385, 1.292, 18.082], [-22.639, 0.697, 17.965], [-25.976, 0.178, 17.797], [-27.169, -2.708, 18.17], [-21.179, 4.02, 18.186], [-24.622, 3.21, 17.946], [-21.78, -4.615, 17.857], [-29.333, -0.304, 17.78], [-17.138, -0.936, 17.765], [-22.034, -2.715, 20.566], [-25.395, -3.322, 20.566], [-17.38, 0.933, 20.566], [-20.741, 0.325, 20.566], [-24.102, -0.283, 20.566], [-27.464, -0.891, 20.566], [-19.448, 3.364, 20.566], [-22.81, 2.756, 20.566], [-26.171, 2.149, 20.566], [-23.327, -5.754, 20.566], [-21.517, 5.796, 20.566], [-18.673, -2.107, 20.566], [-20.483, -1.499, 23.158], [-23.844, -2.107, 23.158], [-25.137, -5.146, 23.158], [-19.19, 1.541, 23.158], [-22.551, 0.933, 23.158], [-25.912, 0.325, 23.158], [-27.205, -2.714, 23.158], [-21.258, 3.972, 23.158], [-24.62, 3.364, 23.158], [-21.775, -4.538, 23.158], [-29.274, -0.283, 23.158], [-17.121, -0.891, 23.158]]}, "structure_relaxed_by_DFT": {"cell_angstrom": [[-6.206, 7.295, 0.0], [-9.308, -7.295, 0.0], [0.0, 0.0, 28.658]], "elements": ["Ta", "Ta", "Ta", "Ta", "Ta", "C", "C", "C", "C", "C", "Ta", "Ta", "Ta", "Ta", "Ta", "Ta", "Ta", "Ta", "Ta", "Ta", "C", "C", "C", "C", "C", "Ta", "Ta", "Ta", "Ta", "Ta", "Ta", "Ta", "Ta", "Ta", "Ta", "C", "C", "C", "C", "C", "Ta", "Ta", "Ta", "Ta", "Ta", "Ta", "Ta", "Ta", "Ta", "Ta", "C", "C", "C", "C", "C", "Ta", "Ta", "Ta", "Ta", "Ta", "Ta", "Ta", "Ta", "Ta", "Ta", "C", "C", "C", "C", "C", "Ta", "Ta", "Ta", "Ta", "Ta", "Sc", "Sc", "Sc", "Sc", "Sc", "Sc", "Sc", "Sc", "Sc", "Sc", "Sc", "Sc", "Sc", "Sc", "Sc", "Sc", "Sc", "Sc", "Sc", "Sc", "Sc", "Sc", "Sc", "Sc", "Sc", "Sc", "Sc", "Sc", "Sc", "Sc", "Sc", "Sc", "Sc", "Sc", "Sc", "Sc", "Sc", "Sc", "Sc", "Sc", "Sc", "Sc", "Sc", "Sc", "Sc", "Sc", "Sc", "Sc"], "positions_angstrom": [[-4.653, -1.872, 5.5], [-7.756, 5.422, 5.5], [-4.653, 5.422, 5.5], [-10.859, -1.872, 5.5], [-7.756, -1.872, 5.5], [-6.204, -3.366, 5.597], [-9.307, 3.929, 5.597], [-6.204, 3.929, 5.597], [-12.41, -3.366, 5.597], [-9.307, -3.366, 5.597], [-10.858, 2.494, 6.101], [-7.756, 2.494, 6.101], [-4.653, 2.494, 6.101], [-10.858, -4.801, 6.101], [-7.756, -4.801, 6.101], [-12.411, 0.162, 7.158], [-9.308, 0.162, 7.158], [-6.205, 0.162, 7.158], [-3.102, 0.162, 7.158], [-9.308, -7.133, 7.158], [-4.653, -1.349, 7.527], [-7.756, 5.945, 7.527], [-13.962, -1.349, 7.527], [-10.859, -1.349, 7.527], [-7.756, -1.349, 7.527], [-6.205, -2.846, 7.847], [-9.308, 4.449, 7.847], [-6.205, 4.449, 7.847], [-12.41, -2.846, 7.847], [-9.308, -2.846, 7.847], [-10.86, 2.131, 8.99], [-7.757, 2.131, 8.99], [-4.654, 2.131, 8.99], [-10.86, -5.164, 8.99], [-7.757, -5.164, 8.99], [-12.411, 0.624, 9.308], [-9.308, 0.624, 9.308], [-6.206, 0.624, 9.308], [-3.103, 0.624, 9.308], [-9.308, -6.671, 9.308], [-4.652, -0.889, 9.612], [-1.553, -0.886, 9.616], [-13.964, -0.884, 9.613], [-10.859, -0.885, 9.619], [-7.757, -0.889, 9.615], [-6.205, -3.205, 10.772], [-9.29, 4.082, 10.782], [-6.188, 4.098, 10.793], [-12.412, -3.188, 10.806], [-9.323, -3.193, 10.798], [-10.85, 2.591, 11.096], [-7.738, 2.593, 11.105], [-4.648, 2.604, 11.129], [-10.873, -4.686, 11.128], [-7.767, -4.689, 11.098], [-12.414, 1.094, 11.452], [-9.289, 1.075, 11.464], [-6.193, 1.078, 11.436], [-3.116, 1.084, 11.466], [-9.329, -6.196, 11.453], [-4.63, -1.274, 12.542], [-7.747, 6.056, 12.552], [-13.959, -1.19, 12.549], [-10.829, -1.189, 12.589], [-7.74, -1.244, 12.574], [-6.192, -2.71, 12.902], [-9.282, 4.582, 12.917], [-6.192, 4.641, 12.916], [-12.407, -2.631, 12.926], [-9.31, -2.678, 12.947], [-10.84, 3.1, 13.157], [-7.717, 3.11, 13.202], [-4.654, 3.168, 13.25], [-10.884, -4.138, 13.244], [-7.753, -4.169, 13.169], [-21.76, -2.357, 15.162], [-24.9, -2.429, 15.234], [-15.507, 0.876, 14.537], [-18.556, 0.497, 14.542], [-21.557, 0.554, 14.389], [-27.868, -1.758, 15.082], [-18.773, 2.905, 15.89], [-22.061, 2.646, 15.893], [-24.644, 0.824, 14.668], [-21.689, -6.305, 14.6], [-21.616, 5.317, 15.123], [-18.586, -2.479, 15.174], [-20.466, -1.727, 17.949], [-23.83, -2.323, 18.069], [-25.294, -5.178, 17.457], [-19.478, 1.147, 17.882], [-22.694, 0.503, 17.794], [-26.002, 0.092, 17.625], [-27.144, -2.709, 18.062], [-21.144, 4.006, 18.087], [-24.616, 3.114, 17.77], [-21.781, -4.653, 17.483], [-29.348, -0.341, 17.668], [-17.116, -0.989, 17.641], [-22.04, -2.726, 20.428], [-25.401, -3.334, 20.428], [-17.386, 0.921, 20.428], [-20.747, 0.313, 20.428], [-24.109, -0.295, 20.428], [-27.47, -0.903, 20.428], [-19.454, 3.353, 20.428], [-22.816, 2.745, 20.428], [-26.177, 2.137, 20.428], [-23.333, -5.766, 20.428], [-21.523, 5.784, 20.428], [-18.679, -2.118, 20.428], [-20.489, -1.51, 23.021], [-23.85, -2.118, 23.021], [-25.143, -5.158, 23.021], [-19.196, 1.529, 23.021], [-22.557, 0.921, 23.021], [-25.919, 0.313, 23.021], [-27.211, -2.726, 23.021], [-21.264, 3.961, 23.021], [-24.626, 3.353, 23.021], [-21.782, -4.55, 23.021], [-29.28, -0.295, 23.021], [-17.127, -0.902, 23.021]]}, "work_of_adhesion_is_capped": "The calculated work to part is larger than the metal's own work of cohesion, so the work of adhesion is the latter. The work to part is the interface's, and a margin of under about 0.1 J/m² doesn't settle which would break first.", "notes_on_the_results": {"warnings": ["The first layer's atoms have moved sideways against one another by 1.1 Å in rms, so that layer has turned or rearranged under the rest of the film, and the results are for that structure. In PET-MAD this placing takes 3.39 J/m² to part, against a median of 3.39 for all 16."]}, "run_times": ["search of a film's placings with PET-MAD (123 atoms): 178 s on 16 vCPUs (AMD EPYC).", "r²SCAN+rVV10 relaxation of a slab, 6 runs (48 to 123 atoms): 35 to 1,353 s each on 16 vCPUs (AMD EPYC, Intel Xeon)."]}